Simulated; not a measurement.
{"formula": "Zn2Sn2Sb3As", "space_group": "C2", "property": "Mössbauer parameters", "of": {"nucleus": "119Sn"}, "method": {"name": "r²SCAN+rVV10", "program": "dft", "known_error": "In our tests its isomer shifts missed 27 measured ones by 0.12 mm/s on average, and its splittings were typically a quarter off, and too large for tin(II)."}, "notes": ["The parameters are for atoms at rest. The splitting has the sign of eQVzz, for the excited nucleus's tabulated quadrupole moment Q of −132 mb (Stone, IAEA, INDC(NDS)-0833, 2021).", "The isomer shift is against CaSnO₃ or SnO₂, from the density at the nucleus by a straight line that is fitted to measured shifts. How well it ranks similar crystals hasn't been tested.", "Spin–orbit coupling is left out, which can move the gradients at and beside Sn and Sb. In our tests it moved some heavy elements' by next to nothing, and Bi's in Bi₂Se₃ by over half.", "Where the asymmetry is near 1, the signs and Vzz's axis say little.", "The remaining notes are on the crystal's structure and ground state.", "With spin–orbit coupling a gap in r²SCAN+rVV10 is usually too narrow, so it needn't be nearer the real one than the gap without."], "caution": "The crystal's structure or ground state is in some doubt; see the notes after the results.", "values": {"sites": {"Sn": {"isomer_shift_mm_per_s": 1.93, "quadrupole_splitting_mm_per_s": 0.2, "Vzz_1e21_V_per_m2": -2.17, "asymmetry": 0.93, "Vzz_axis": "at 88° to its shortest bond (to As)"}}}, "structure": {"cell": {"a": 13.812, "b": 6.175, "c": 6.168, "beta": 116.41}, "sites": [["Zn", "4c", 0.1188, 0, 0.8542], ["Sn", "4c", 0.1221, 0.5257, 0.3825], ["Sb", "2a", 0, 0.2393, 0], ["Sb", "4c", 0.2496, 0.2633, 0.7793], ["As", "2b", 0, 0.7845, 0.5]], "relaxed_in": "r²SCAN+rVV10", "starting_structure": "a calculated one from the Open Quantum Materials Database"}, "ground_state": {"method": "r²SCAN+rVV10", "program": "dft", "energy_above_hull_meV_per_atom": 11, "magnetic_order": "none"}, "notes_on_the_results": {"notes": ["By Löwdin's projections, Sn's valence shell holds 1.38 s and 2.38 p electrons, of which the p orbital along the axis of Vzz holds 0.81 electrons, and the two across it 0.78 each on average. These counts move charge from anions to cations, so they compare only between sites with like neighbours, and to about 0.03 electron. So small an imbalance says little about the gradient. In a few test crystals an s electron was worth about +3.6 mm/s of shift, and a p electron −0.4.", "The remaining notes are on the crystal's structure and ground state.", "In r²SCAN+rVV10, a gap as narrow as this crystal's is often half the real one, or less."]}, "run_times": {"this_property": ["r²SCAN+rVV10 single point with electric field gradients (8 atoms, 180 k-points): 41 s on 4 vCPUs (AMD EPYC).", "r²SCAN+rVV10 single point (8 atoms, 180 k-points): 50 s on 4 vCPUs (AMD EPYC).", "Together these used 6.1 vCPU-minutes."]}}